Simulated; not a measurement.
{"formula": "LaFe4B", "space_group": "P6/mmm", "property": "orbital make-up of the electronic states", "method": {"name": "r²SCAN, with Löwdin's projections of the states", "program": "our DFT code", "known_error": "In our tests on 61 crystals, our DFT code and VASP agreed within 0.05 eV on a centre and 1 point on a share nine times in ten, but another choice of orbitals often changes a share by 10 to 60% of itself, and typically moves a centre by 0.1 eV, or by 0.3 for an early metal's d and 0.7 for a metal's p."}, "notes": ["Our DFT code projects the states on free atoms' orbitals, made orthogonal by Löwdin's method, and our own script averages over energy, so counts and shares are approximate.", "A shell's centre is the mean energy of the middle 80% of its filled states, over all its element's atoms, and its marks are the means around their 10% and 90% points. Its count includes its share of the bonds, so a formally empty shell has one too.", "Energies are from the Fermi level, and states are counted down to −12 eV, or −17 for La 5d and B 2p. A shell may have gaps between its marks, so its centre is a mean and needn't be a level. Weight in a distant band can pull a mark far out, and the centre too.", "Densities of states are of both spins, and are converged to about 5%, except beside narrow peaks and in dips. Those at the Fermi level are averaged over about 0.1 eV, so beside a steep edge they take in its tail.", "The rest of the states lies in shells that aren't named, such as most elements' outer s, or in no orbital, as between the atoms. Most metals' empty p shells aren't projected on, so their neighbours' counts and shares take in part of that weight.", "The d shell of La is wide enough to take in part of the neighbours' states, so its weight in the filled states and at the Fermi level can be too high.", "The f shell of La is empty in the free atom, so its count is mixed in from other states, and its weight in the filled states and at the Fermi level depends much on the projection.", "The remaining notes are on the crystal's structure and ground state.", "r²SCAN puts the magnetic metals Cr, Fe and Co too low in energy beside many of their compounds, so one that has been made can seem unstable, most of all where that element is among its competing phases.", "r²SCAN can give a metal moments that are too large, or that the real one lacks, and can choose the wrong order."], "caution": "The crystal's structure or ground state is in some doubt; see the notes after the results.", "values": {"filled_shells": {"La 5d": {"electrons_per_atom": 2.5, "centre_eV": -2.75, "lower_mark_eV": -6.2, "upper_mark_eV": -0.6}, "La 4f": {"electrons_per_atom": 0.2, "centre_eV": -1.96, "lower_mark_eV": -4.2, "upper_mark_eV": -0.4}, "Fe 3d": {"electrons_per_atom": 6.7, "centre_eV": -2.6, "lower_mark_eV": -4.3, "upper_mark_eV": -0.9}, "B 2p": {"electrons_per_atom": 2.8, "centre_eV": -3.62, "lower_mark_eV": -6.1, "upper_mark_eV": -1.1}}, "states_at_the_fermi_level_per_eV_per_atom": 0.59, "mean_states_per_eV_per_atom_in_ranges_from_the_fermi_level": {"−1.5 to 0 eV": 0.91, "−0.3 to 0 eV": 0.63, "0 to 0.3 eV": 0.67, "0 to 1.5 eV": 0.87}, "shares_at_the_fermi_level_percent": {"Fe 3d": 63, "La 5d": 12, "B 2p": 8, "La 4f": 2, "the rest": 14}, "states_at_the_fermi_level_per_eV_per_atom_of_its_element": {"La 5d": 0.44, "La 4f": 0.071, "Fe 3d": 0.56, "B 2p": 0.29}}, "structure": {"cell": {"a": 5.23, "c": 7.113}, "sites": [["La", "1a", 0, 0, 0], ["La", "1b", 0, 0, 0.5], ["Fe", "2c", "1/3", "2/3", 0], ["Fe", "6i", 0.5, 0, 0.2875], ["B", "2d", "1/3", "2/3", 0.5]], "relaxed_in": "r²SCAN", "starting_structure": "a calculated one from the Alexandria database"}, "ground_state": {"method": "r²SCAN", "program": "our DFT code", "energy_above_hull_meV_per_atom": 105, "magnetic_order": "ferromagnetic", "kind_of_order_is_decided_in_this_method": false}, "notes_on_the_results": {"notes": ["Within 1.5 eV of the Fermi level the density of states, per eV and atom and averaged over about 0.1 eV, is highest (1.55) at −1.35 eV. Within 1.5 eV of the Fermi level it is lowest (0.52) at −0.10 eV.", "The remaining notes are on the crystal's structure and ground state.", "The magnetic order is undecided, since the lowest states are too close to rank with confidence."]}, "run_times": {"this_property": ["Our DFT code, r²SCAN single point with density of states (12 atoms, 320 k-points, 2,025-point k-mesh for the density of states, spin-polarised): 41 s on 16 vCPUs (AMD EPYC)."]}}